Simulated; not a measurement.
{"formula": "Zr2Rh3Ir3", "space_group": "Pmmm", "property": "plasma frequency and Fermi velocity", "method": {"name": "r²SCAN", "program": "The DFT code and BoltzTraP2 26.3.1", "known_error": "In our tests on 28 metals, its plasma frequencies missed the measured ones by 13% in the median and were mostly too high, most of all in the magnets Fe and FeSn, at 1.7 and 2.6 times the measured."}, "notes": ["BoltzTraP2 interpolated the bands from 5202 irreducible k-points. The sums over the Fermi surface are at 300 K, without spin–orbit coupling. The plasma frequency is Drude's, unscreened. All electrons are taken to have one mean free path λ, which isn't calculated. Correlations that make electrons heavier are left out."], "structure": {"cell": {"a": 3.937, "b": 3.954, "c": 7.873}, "sites": [["Zr", "2q", 0, 0, 0.2494], ["Rh", "1b", 0.5, 0, 0], ["Rh", "1d", 0.5, 0, 0.5], ["Rh", "1e", 0, 0.5, 0], ["Ir", "1g", 0, 0.5, 0.5], ["Ir", "2t", 0.5, 0.5, 0.2506]], "relaxed_in": "r²SCAN", "starting_structure": "a calculated one from the Alexandria database"}, "values": {"plasma_frequency_eV": 5.79, "rms_fermi_velocity_1e5_m_per_s": 5.4, "resistivity_times_mean_free_path_1e-16_ohm_m2": 8.61, "lowest_plasma_frequency_eV": 5.68, "highest_plasma_frequency_eV": 5.91, "resistivity_times_mean_free_path_along_best_axis_1e-16_ohm_m2": 8.36, "resistivity_times_mean_free_path_along_worst_axis_1e-16_ohm_m2": 8.88}, "ground_state": {"method": "r²SCAN", "program": "dft", "energy_above_hull_meV_per_atom": 0, "magnetic_order": "none"}, "notes_on_the_results": {"notes": ["The plasma frequency is 5.91 eV along a, 5.77 along c and 5.68 along b, with a root mean square of 5.79. On their own k-mesh, these sums have 0.67 states per eV and atom at the Fermi level.", "The resistivity times λ is 8.36 × 10⁻¹⁶ Ω m² along a, 8.60 along c and 8.88 along b, with a harmonic mean of 8.61."]}, "run_times": {"this_property": ["r²SCAN single point with band energies (8 atoms, 392 k-points, bands at 117 k-points): 21 s on 4 vCPUs (AMD EPYC).", "r²SCAN single point with band energies, 13 runs (8 atoms, 392 k-points): from 10 s (bands at 276 k-points) to 20 s (bands at 1,040 k-points) on 16 vCPUs (AMD EPYC), summing to 3.2 min.", "BoltzTraP2, band interpolation and Boltzmann transport, 4 runs (8 atoms, 10 bands): from 5 s (117 irreducible k-points) to 27 s (1,872 irreducible k-points) on 4 vCPUs (AMD EPYC), summing to 51 s.", "BoltzTraP2, band interpolation and Boltzmann transport (8 atoms, 10 bands, 5,202 irreducible k-points): 93 s on 32 vCPUs (Intel Xeon).", "Together these used 1.8 vCPU-hours."]}}